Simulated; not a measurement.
{"material": "amorphous ZrO₂ on monolayer WSe₂", "family": "amorphous insulators on monolayer channels", "design": {"channel": "WSe2", "host": "Zr", "guest": null, "share": 0.2, "nitrogen": 0}, "what": "one periodic stack of amorphous ZrO₂ and monolayer WSe₂, with two interfaces", "formula": "W12Zr39H8O82Se24", "method": "A stack is periodic, with one perfect trigonal prismatic sheet of 12 formula units between the two faces of a film of the insulator. The film was melted and quenched alone by the learned potential PET-MAD, with every mass set to 25 u, and four hydrogens on each face, which extra anions balance (two H₂O in an oxide). Restraints kept it within 21 Å, the anions apart, and each hydrogen on an anion near its face. That potential, with D3's dispersion, laid the sheet on the film and set the stack's height. Then r²SCAN+rVV10 relaxed its atoms for up to about eight steps at Γ, and r²SCAN at one other k-point lined up the sheet and the film's middle by the potentials at their atoms. The insulator's edges are medians over 6 cells of the glass alone, which PET-MAD quenched and r²SCAN relaxed. They are from PBE0 with 1/ε∞ of exact exchange, in one snapshot of PET-MAD's zero-point and 300 K vibrations. The sheet is cut from the 2H crystal, as r²SCAN+rVV10 relaxes that. Its edges are the free sheet's in HSE06, each moved as spin–orbit coupling moves r²SCAN's. The code is our DFT code, but for the crystal, the spin–orbit shifts and the glass's ε∞, which are VASP's.", "check_against_measurements": {"summary": "This method failed its check, against 20 barriers for holes by photoemission on MoS₂ and WS₂ of one or more layers. A change of insulator was 1.31 eV off (root mean square), where 0.5 was allowed and predicting no change gives 1.28. The values were 1.0 eV off, and the worst, one each of TiO₂ and ZnO, 2.5 eV. Three changes of channel on silica were 0.95 eV off, against 0.57. Six conduction edges by internal photoemission were from 0.4 eV too low to 1.4 eV too high. These figures are from before hydrogen was tethered to the anions in the melt. The channel's gap, which the barrier for electrons subtracts, is unchecked, as are the density, the permittivity and the bonds.", "properties": {}}, "caveats": ["The barriers rest on the dipoles of the film's faces, which the potential and the assumed amount of hydrogen set, and the standard errors leave that out. The potential feels no long-range field, and nothing keeps a film unpolarised. So a stack's barriers are for the film's middle, between faces whose own can differ by 2 eV. An insulator that is grown on a sheet may meet it quite differently, and its screening of the sheet's gap isn't included.", "A stack has a gap if r²SCAN gives it over 0.3 eV at its one k-point. The others are averaged in, and the mean is unsound if they are the majority.", "By our own rule, a cell is partly crystallised if its cations' strongest Bragg peak is over half a perfect crystal's. Glassy ones have 0.15 to 0.4 of it, and some lie between.", "The hybrid's gaps of these glasses can miss those of real films by about 2 eV either way. Silica's is 9.9 eV against a measured 8.9 (Afanas'ev and Stesmans, 2000).", "The quick quench leaves defects in some films, such as molecules of water, or silicon with under four anions."], "this_stack": {"electron_barrier_ev": 0.705, "hole_barrier_ev": 2.98, "r2scan_gap_at_one_k_point_ev": 2.304}, "mean_of_all_stacks": {"electron_barrier_ev": 1.111, "hole_barrier_ev": 2.574, "percent_with_a_gap": 100.0}, "partly_crystallised": false, "strongest_bragg_peak_of_the_cations": 0.308, "closest_pair_across_without_hydrogen": {"atoms": "Se–O", "angstrom": 3.08}, "hydrogens_on_no_anion": 0, "quench_ps": 14.1, "structure_from_learned_potential": {"lattice_angstrom": [[11.424, 0.0, 0.0], [-5.712, 9.894, 0.0], [0.0, 0.0, 24.986]], "sites_fractional": [["W", 0.1767, 0.6629, 0.0606], ["Se", 0.8428, 0.328, 0.9945], ["Se", 0.8422, 0.3263, 0.1273], ["W", 0.3422, 0.9942, 0.0609], ["Se", 0.0087, 0.6613, 0.9948], ["Se", 0.0102, 0.661, 0.1278], ["W", 0.1759, 0.161, 0.0613], ["Se", 0.8428, 0.8278, 0.9953], ["Se", 0.8428, 0.8281, 0.1282], ["W", 0.3447, 0.4946, 0.0605], ["Se", 0.0092, 0.1604, 0.9945], ["Se", 0.0094, 0.1619, 0.128], ["W", 0.5096, 0.828, 0.0611], ["Se", 0.1764, 0.4946, 0.9943], ["Se", 0.1782, 0.4955, 0.1254], ["W", 0.5077, 0.3266, 0.0613], ["Se", 0.1754, 0.9943, 0.9946], ["Se", 0.1765, 0.995, 0.1281], ["W", 0.676, 0.6615, 0.0618], ["Se", 0.3424, 0.3267, 0.9942], ["Se", 0.3423, 0.3279, 0.1279], ["W", 0.8427, 0.9947, 0.0615], ["Se", 0.5111, 0.6619, 0.9946], ["Se", 0.5091, 0.6614, 0.1278], ["W", 0.6759, 0.1603, 0.0607], ["Se", 0.3434, 0.8284, 0.9941], ["Se", 0.3426, 0.8282, 0.1276], ["W", 0.8434, 0.494, 0.0617], ["Se", 0.5089, 0.161, 0.9941], ["Se", 0.5093, 0.1605, 0.1268], ["W", 0.0096, 0.8283, 0.0616], ["Se", 0.6761, 0.4929, 0.9962], ["Se", 0.6757, 0.4937, 0.128], ["W", 0.0087, 0.3267, 0.0608], ["Se", 0.6765, 0.9939, 0.9943], ["Se", 0.6758, 0.9946, 0.1278], ["O", 0.6619, 0.0337, 0.2813], ["Zr", 0.473, 0.8786, 0.6237], ["O", 0.6456, 0.3433, 0.6432], ["O", 0.0047, 0.31, 0.5277], ["O", 0.6799, 0.1663, 0.5181], ["O", 0.1148, 0.1295, 0.5078], ["O", 0.0758, 0.9944, 0.3954], ["O", 0.0841, 0.7086, 0.7383], ["O", 0.1878, 0.2911, 0.5897], ["O", 0.1254, 0.6726, 0.6423], ["Zr", 0.4685, 0.848, 0.3957], ["O", 0.5268, 0.9584, 0.4653], ["Zr", 0.5399, 0.7313, 0.7318], ["O", 0.7677, 0.3013, 0.32], ["Zr", 0.2918, 0.5039, 0.3888], ["O", 0.1123, 0.8117, 0.3519], ["O", 0.1688, 0.4976, 0.4593], ["O", 0.8635, 0.5899, 0.6715], ["O", 0.3036, 0.0633, 0.5646], ["Zr", 0.3456, 0.4898, 0.6242], ["O", 0.022, 0.4325, 0.2307], ["O", 0.5458, 0.2704, 0.5482], ["O", 0.3801, 0.6842, 0.6525], ["Zr", 0.7384, 0.0985, 0.4553], ["Zr", 0.6505, 0.5172, 0.6621], ["O", 0.0963, 0.4489, 0.3611], ["O", 0.0201, 0.9893, 0.8223], ["O", 0.6463, 0.8698, 0.604], ["Zr", 0.9618, 0.3676, 0.303], ["O", 0.331, 0.8976, 0.6711], ["Zr", 0.4264, 0.1851, 0.6306], ["O", 0.9166, 0.9915, 0.6097], ["O", 0.2245, 0.0863, 0.6568], ["O", 0.9685, 0.1911, 0.6849], ["O", 0.0938, 0.6229, 0.5322], ["O", 0.9517, 0.8747, 0.5263], ["O", 0.7482, 0.6037, 0.3615], ["O", 0.5122, 0.5765, 0.6819], ["O", 0.4079, 0.3794, 0.4973], ["O", 0.799, 0.3366, 0.7654], ["O", 0.0478, 0.8346, 0.6112], ["O", 0.316, 0.5426, 0.55], ["Zr", 0.2882, 0.6849, 0.5022], ["O", 0.661, 0.7677, 0.7966], ["Zr", 0.6325, 0.6601, 0.4203], ["O", 0.9321, 0.4208, 0.6143], ["O", 0.4682, 0.4916, 0.3868], ["Zr", 0.774, 0.4378, 0.3825], ["O", 0.6818, 0.6506, 0.8904], ["Zr", 0.2615, 0.9857, 0.3943], ["O", 0.1754, 0.4457, 0.6645], ["O", 0.8461, 0.6756, 0.7911], ["Zr", 0.109, 0.0276, 0.581], ["O", 0.3116, 0.1694, 0.3636], ["O", 0.576, 0.2818, 0.3753], ["O", 0.8142, 0.4638, 0.5383], ["O", 0.7463, 0.8217, 0.7016], ["Zr", 0.0123, 0.299, 0.6137], ["Zr", 0.7769, 0.0045, 0.332], ["O", 0.1544, 0.1009, 0.279], ["O", 0.5841, 0.9335, 0.6991], ["O", 0.9461, 0.5445, 0.3291], ["Zr", 0.1154, 0.643, 0.3767], ["O", 0.4059, 0.9712, 0.354], ["O", 0.0183, 0.9403, 0.7214], ["Zr", 0.6086, 0.4673, 0.5286], ["Zr", 0.9697, 0.624, 0.5954], ["O", 0.1231, 0.2514, 0.7776], ["Zr", 0.4354, 0.3084, 0.4205], ["O", 0.3701, 0.2278, 0.7958], ["Zr", 0.8909, 0.5438, 0.7462], ["O", 0.5537, 0.0848, 0.801], ["Zr", 0.2038, 0.627, 0.7045], ["O", 0.6266, 0.8125, 0.3752], ["O", 0.2509, 0.9691, 0.759], ["O", 0.3796, 0.8514, 0.5511], ["O", 0.3106, 0.6795, 0.3543], ["O", 0.7823, 0.9643, 0.499], ["O", 0.8014, 0.158, 0.6154], ["O", 0.3704, 0.7514, 0.7542], ["O", 0.8246, 0.31, 0.4341], ["O", 0.9595, 0.5743, 0.431], ["Zr", 0.8635, 0.8607, 0.776], ["O", 0.2548, 0.3757, 0.3173], ["Zr", 0.9584, 0.9908, 0.461], ["O", 0.6087, 0.3885, 0.8412], ["Zr", 0.1387, 0.8668, 0.6849], ["Zr", 0.7269, 0.2756, 0.5884], ["Zr", 0.7647, 0.8224, 0.5562], ["O", 0.425, 0.6721, 0.444], ["O", 0.531, 0.083, 0.6057], ["O", 0.3768, 0.1071, 0.4562], ["Zr", 0.9581, 0.4458, 0.4887], ["O", 0.8946, 0.0882, 0.4088], ["Zr", 0.4627, 0.0608, 0.5202], ["O", 0.6626, 0.4707, 0.7413], ["Zr", 0.9749, 0.2731, 0.7545], ["Zr", 0.9188, 0.7879, 0.3553], ["O", 0.4606, 0.3913, 0.6166], ["Zr", 0.6381, 0.5658, 0.8188], ["Zr", 0.5936, 0.2696, 0.778], ["O", 0.4835, 0.1584, 0.7099], ["O", 0.8213, 0.0568, 0.7639], ["O", 0.6387, 0.6668, 0.5021], ["O", 0.7279, 0.6232, 0.5895], ["Zr", 0.7912, 0.0012, 0.666], ["Zr", 0.2064, 0.3417, 0.5058], ["O", 0.4737, 0.1589, 0.2586], ["O", 0.9589, 0.1847, 0.3114], ["O", 0.8408, 0.8003, 0.4254], ["O", 0.6537, 0.0518, 0.3812], ["Zr", 0.4237, 0.9649, 0.7471], ["O", 0.2176, 0.3023, 0.4212], ["O", 0.6447, 0.461, 0.45], ["O", 0.2599, 0.7946, 0.4375], ["Zr", 0.1235, 0.1718, 0.3456], ["O", 0.0478, 0.4751, 0.7478], ["O", 0.4555, 0.5423, 0.7863], ["O", 0.8698, 0.8967, 0.3124], ["Zr", 0.1654, 0.092, 0.7723], ["Zr", 0.5758, 0.1345, 0.3172], ["H", 0.4728, 0.1481, 0.2204], ["H", 0.3326, 0.3806, 0.3], ["H", 0.2413, 0.1082, 0.2722], ["H", 0.1055, 0.462, 0.2119], ["H", 0.3847, 0.2801, 0.8279], ["H", 0.7343, 0.0336, 0.779], ["H", 0.387, 0.4552, 0.7733], ["H", 0.7027, 0.6074, 0.9189]]}, "structure_after_r2scan": {"lattice_angstrom": [[11.424, 0.0, 0.0], [-5.712, 9.894, 0.0], [0.0, 0.0, 24.986]], "sites_fractional": [["W", 0.1943, 0.6477, 0.0621], ["Se", 0.861, 0.3133, 0.9951], ["Se", 0.8592, 0.3113, 0.1289], ["W", 0.3603, 0.9795, 0.062], ["Se", 0.0273, 0.647, 0.9955], ["Se", 0.0277, 0.6467, 0.1294], ["W", 0.1941, 0.1471, 0.0623], ["Se", 0.8617, 0.8142, 0.9958], ["Se", 0.8611, 0.8137, 0.1296], ["W", 0.3626, 0.4801, 0.062], ["Se", 0.0273, 0.1464, 0.9954], ["Se", 0.0275, 0.147, 0.1295], ["W", 0.5272, 0.8132, 0.0624], ["Se", 0.1945, 0.4801, 0.9956], ["Se", 0.1959, 0.4803, 0.1276], ["W", 0.5266, 0.3126, 0.0622], ["Se", 0.1935, 0.9799, 0.9955], ["Se", 0.1944, 0.9805, 0.1293], ["W", 0.6945, 0.6475, 0.0625], ["Se", 0.3609, 0.3131, 0.9951], ["Se", 0.361, 0.3132, 0.1293], ["W", 0.8612, 0.9802, 0.0625], ["Se", 0.5278, 0.6473, 0.9955], ["Se", 0.5278, 0.647, 0.1294], ["W", 0.6941, 0.1462, 0.0617], ["Se", 0.3609, 0.8134, 0.9952], ["Se", 0.3607, 0.8136, 0.1292], ["W", 0.8618, 0.4796, 0.0626], ["Se", 0.5268, 0.1462, 0.995], ["Se", 0.5276, 0.1461, 0.1283], ["W", 0.0274, 0.8133, 0.0626], ["Se", 0.6947, 0.4792, 0.9964], ["Se", 0.6942, 0.4796, 0.1291], ["W", 0.0266, 0.3124, 0.0622], ["Se", 0.6943, 0.9792, 0.9953], ["Se", 0.6941, 0.9802, 0.1291], ["O", 0.6555, 0.0379, 0.2806], ["Zr", 0.4695, 0.8829, 0.6231], ["O", 0.6415, 0.3497, 0.6438], ["O", 0.0082, 0.3189, 0.5242], ["O", 0.6776, 0.174, 0.5176], ["O", 0.111, 0.1285, 0.5079], ["O", 0.0695, 0.996, 0.3962], ["O", 0.0815, 0.7108, 0.7387], ["O", 0.1806, 0.287, 0.5902], ["O", 0.1132, 0.675, 0.6419], ["Zr", 0.4637, 0.8541, 0.396], ["O", 0.5266, 0.966, 0.4653], ["Zr", 0.5365, 0.7327, 0.7333], ["O", 0.7595, 0.3108, 0.318], ["Zr", 0.2862, 0.5099, 0.3871], ["O", 0.1068, 0.8121, 0.3555], ["O", 0.153, 0.5253, 0.4513], ["O", 0.859, 0.5941, 0.6717], ["O", 0.2985, 0.0676, 0.5664], ["Zr", 0.3388, 0.4931, 0.6222], ["O", 0.0248, 0.4481, 0.2301], ["O", 0.5402, 0.273, 0.5491], ["O", 0.3725, 0.6858, 0.6481], ["Zr", 0.7369, 0.1059, 0.4546], ["Zr", 0.6456, 0.5239, 0.6626], ["O", 0.0951, 0.4548, 0.3559], ["O", 0.0222, 0.9999, 0.8172], ["O", 0.6422, 0.8742, 0.6044], ["Zr", 0.9543, 0.3748, 0.3004], ["O", 0.3232, 0.8921, 0.6708], ["Zr", 0.4221, 0.1907, 0.6305], ["O", 0.9119, 0.9972, 0.6097], ["O", 0.2217, 0.0938, 0.6597], ["O", 0.9622, 0.1963, 0.6841], ["O", 0.0859, 0.6314, 0.5325], ["O", 0.9448, 0.8765, 0.5268], ["O", 0.7395, 0.607, 0.3614], ["O", 0.5025, 0.5783, 0.6821], ["O", 0.4027, 0.3793, 0.4973], ["O", 0.7948, 0.3404, 0.765], ["O", 0.0435, 0.8409, 0.6108], ["O", 0.3005, 0.5386, 0.5473], ["Zr", 0.2801, 0.6903, 0.5017], ["O", 0.66, 0.7719, 0.797], ["Zr", 0.6248, 0.6643, 0.4209], ["O", 0.9272, 0.4234, 0.6085], ["O", 0.461, 0.4947, 0.3878], ["Zr", 0.768, 0.4435, 0.3826], ["O", 0.683, 0.6466, 0.8911], ["Zr", 0.256, 0.9883, 0.3946], ["O", 0.1671, 0.4489, 0.6611], ["O", 0.844, 0.6796, 0.7912], ["Zr", 0.1044, 0.0336, 0.5824], ["O", 0.303, 0.1753, 0.3664], ["O", 0.5704, 0.2824, 0.3771], ["O", 0.8033, 0.4703, 0.5379], ["O", 0.7398, 0.8218, 0.7013], ["Zr", 0.0054, 0.3002, 0.6116], ["Zr", 0.7717, 0.0085, 0.3308], ["O", 0.1412, 0.0985, 0.2831], ["O", 0.5799, 0.9366, 0.6988], ["O", 0.9416, 0.5493, 0.3313], ["Zr", 0.1078, 0.6406, 0.3812], ["O", 0.4024, 0.978, 0.3545], ["O", 0.0103, 0.9389, 0.7182], ["Zr", 0.6067, 0.472, 0.5291], ["Zr", 0.9585, 0.6308, 0.5942], ["O", 0.1247, 0.2601, 0.7733], ["Zr", 0.4337, 0.3115, 0.4206], ["O", 0.3679, 0.2326, 0.7901], ["Zr", 0.8887, 0.5478, 0.7461], ["O", 0.5482, 0.0871, 0.7998], ["Zr", 0.1994, 0.6313, 0.7015], ["O", 0.6199, 0.8162, 0.3758], ["O", 0.2461, 0.971, 0.7568], ["O", 0.3774, 0.8575, 0.5504], ["O", 0.3068, 0.6875, 0.3554], ["O", 0.7781, 0.9693, 0.4988], ["O", 0.7956, 0.1613, 0.6149], ["O", 0.3659, 0.7518, 0.7526], ["O", 0.8231, 0.3161, 0.4337], ["O", 0.944, 0.5792, 0.4325], ["Zr", 0.8621, 0.8648, 0.7753], ["O", 0.2516, 0.3756, 0.3186], ["Zr", 0.9519, 0.9902, 0.4609], ["O", 0.6007, 0.3873, 0.8399], ["Zr", 0.1322, 0.866, 0.6848], ["Zr", 0.7198, 0.279, 0.5886], ["Zr", 0.7596, 0.8264, 0.5563], ["O", 0.4184, 0.6755, 0.4448], ["O", 0.5259, 0.0864, 0.6059], ["O", 0.3731, 0.1116, 0.457], ["Zr", 0.9524, 0.4531, 0.4893], ["O", 0.8932, 0.0909, 0.4079], ["Zr", 0.4589, 0.0654, 0.5202], ["O", 0.6583, 0.4756, 0.741], ["Zr", 0.9719, 0.2775, 0.7541], ["Zr", 0.9135, 0.7887, 0.3555], ["O", 0.4585, 0.3991, 0.615], ["Zr", 0.6363, 0.5675, 0.8193], ["Zr", 0.5892, 0.2716, 0.7766], ["O", 0.4805, 0.1579, 0.7082], ["O", 0.8191, 0.0587, 0.7625], ["O", 0.6317, 0.6688, 0.5035], ["O", 0.729, 0.6311, 0.5904], ["Zr", 0.7859, 0.0048, 0.6666], ["Zr", 0.203, 0.3365, 0.506], ["O", 0.4641, 0.1647, 0.2603], ["O", 0.9498, 0.191, 0.3115], ["O", 0.8334, 0.8011, 0.426], ["O", 0.6522, 0.0587, 0.3805], ["Zr", 0.4193, 0.9664, 0.7462], ["O", 0.2017, 0.3108, 0.423], ["O", 0.6393, 0.4651, 0.4502], ["O", 0.2595, 0.807, 0.4388], ["Zr", 0.1116, 0.1749, 0.348], ["O", 0.0425, 0.4774, 0.7445], ["O", 0.4536, 0.5476, 0.7873], ["O", 0.8641, 0.8997, 0.3139], ["Zr", 0.1644, 0.0996, 0.7651], ["Zr", 0.5715, 0.1398, 0.3163], ["H", 0.4632, 0.1608, 0.2218], ["H", 0.33, 0.3778, 0.303], ["H", 0.2281, 0.1106, 0.2726], ["H", 0.1107, 0.4768, 0.2131], ["H", 0.3793, 0.2817, 0.823], ["H", 0.734, 0.0356, 0.7796], ["H", 0.3819, 0.4605, 0.7754], ["H", 0.7067, 0.605, 0.9195]]}, "definitions": "The barrier for holes is the channel's valence edge less the insulator's, and that for electrons is the insulator's conduction edge less the channel's. By our own rule, the glass's valence edge passes over one filled level for every 20 anions, which in oxides usually puts it 0.2 to 0.7 eV under the highest, and with nitrogen can put it further. Its conduction edge passes over up to as many empty levels that are spread over fewer than ten atoms.", "run_times": ["r²SCAN and HSE06 on the channel in our DFT code, 2 runs (3 to 12 atoms): 24 to 45 s each on 16 vCPUs (AMD EPYC, Intel Xeon).", "melt, quench and vibrations of the glass with PET-MAD, 6 runs (99 atoms): 888 to 1,535 s each on 4 vCPUs (AMD EPYC, Intel Xeon).", "r²SCAN relaxation of the glass in our DFT code, 6 runs (99 atoms): 70 to 394 s each on 16 vCPUs (AMD EPYC, Intel Xeon).", "levels of the glass in our DFT code, once with HSE06 and twice with dielectric-dependent PBE0, 6 runs (99 atoms): 195 to 486 s each on 16 vCPUs (AMD EPYC, Intel Xeon).", "melt and quench of the film with PET-MAD, 16 runs (129 atoms): 1,413 to 2,103 s each on 4 vCPUs (AMD EPYC).", "relaxation of the sheet on the film with PET-MAD and D3, 16 runs (165 atoms): 220 to 717 s each on 4 vCPUs (AMD EPYC, Intel Xeon).", "r²SCAN+rVV10 relaxation of the stack in our DFT code, 16 runs (165 atoms): 67 to 213 s each on 16 vCPUs (AMD EPYC, Intel Xeon)."]}